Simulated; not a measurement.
{"formula": "Y3Mg7Pt4", "space_group": "C2/m", "property": "relaxed structure and formation energy", "method": {"name": "r²SCAN", "program": "our DFT code", "known_error": "On alloys and other crystals with few anions or none in our tests, it missed measured formation enthalpies by 0.05 eV per atom and volumes by 1.5% on average. Its competing phases and elements may have used any of our builds. Put on one zero, their energies agreed within 0.13 meV per atom in nine of ten, but about one magnetic run in fifty ended in another state."}, "notes": ["A learned potential took the relaxation's first steps, and DFT finished it. No distortion of lower symmetry was looked for, except any that an order of spins or orbitals brings, so the crystal may be unstable against one.", "The values with spin–orbit coupling rest on a further run, with no atom moved. All the others leave it out. In our tests on six compounds, our DFT code and VASP differed by 0.01 eV per atom on average in the coupling's effect on the formation energy.", "The hull is built from a list of measured and predicted phases of these elements, in the same method. Most of those were relaxed by a learned potential and then loosely by DFT, which in a few left the potential's cell as it was.", "In our tests the cohesive energies of 22 transition metals missed by 0.4 eV per atom on average, and a compound carries its elements' errors in proportion.", "The states at the Fermi level are averaged over about 0.1 eV.", "A label such as Y1 counts that element's sites, in the structure's order.", "The formation energy is relative to hcp Y (ferromagnetic in r²SCAN, unlike the real metal; the moments lower that metal by about 40 meV per Y atom), hcp Mg and fcc Pt.", "Our list of phases has no other structure of this formula, so none was compared."], "values": {"formation_energy_eV_per_atom": -0.777, "energy_above_hull_meV_per_atom": 55, "cohesive_energy_eV_per_atom": 4.14, "band_gap_eV": 0.0, "states_at_fermi_level_per_eV_per_atom": 0.54, "unenhanced_sommerfeld_coefficient_mJ_per_K2_per_mol_of_atoms": 1.27, "density_g_per_cm3": 6.93, "volume_Å3_per_atom": 20.83, "magnetic_order": "none", "formation_energy_with_spin_orbit_eV_per_atom": -0.76, "band_gap_with_spin_orbit_eV": 0.0, "states_at_fermi_level_with_spin_orbit_per_eV_per_atom": 0.53, "dimensions_of_bonding": 3, "is_polar": false, "nearest_neighbours_Å": {"Mg–Pt": 2.64, "Y–Pt": 2.95}, "neighbours": {"Y1": "6 Pt (2 at 3.24 and 4 at 3.27 Å) and 10 Mg (4 at 3.50, 4 at 3.62 and 2 at 3.74 Å)", "Y2": "4 Pt (2 at 2.95 and 2 at 3.02 Å) and 10 Mg at 3.19 to 3.69 Å", "Mg1": "2 Pt at 2.75 Å (180° apart), 6 Mg (4 at 3.11 and 2 at 3.17 Å) and 4 Y at 3.40 Å [distorted cuboctahedron]", "Mg2": "3 Pt (2 at 2.75 and 1 at 2.82 Å), 5 Mg (2 at 2.96, 2 at 2.98 and 1 at 3.17 Å) and 4 Y (1 at 3.22, 2 at 3.46 and 1 at 3.74 Å) [1 more Pt at 3.73 Å]", "Mg3": "4 Pt (1 at 2.69, 2 at 2.70 and 1 at 2.79 Å), 3 Mg (1 at 2.95 and 2 at 3.20 Å) and 5 Y (2 at 3.19, 1 at 3.27 and 2 at 3.50 Å)", "Mg4": "3 Pt (1 at 2.64 and 2 at 2.68 Å), 5 Mg (1 at 2.95, 2 at 2.96 and 2 at 3.11 Å) and 4 Y (1 at 3.32, 2 at 3.62 and 1 at 3.69 Å)", "Pt1": "6 Mg at 2.68 to 2.79 Å and 3 Y (2 at 3.02 and 1 at 3.24 Å)", "Pt2": "5 Mg at 2.64 to 2.82 Å and 4 Y (2 at 2.95 and 2 at 3.27 Å)"}, "lowest_mixture_of_other_formulas": [{"formula": "YMgPt", "space_group": "Pnma", "share_of_atoms": 0.545, "formation_energy_eV_per_atom": -1.016, "structure_is_from": "our own calculations"}, {"formula": "Mg3Pt", "space_group": "P6_3cm", "share_of_atoms": 0.286, "formation_energy_eV_per_atom": -0.62, "structure_is_from": "the Materials Project"}, {"formula": "Y5Mg16Pt5", "space_group": "Cmcm", "share_of_atoms": 0.169, "formation_energy_eV_per_atom": -0.591, "structure_is_by_analogy": true}], "energy_above_that_mixture_meV_per_atom": 55}, "structure": {"cell": {"a": 15.96, "b": 4.221, "c": 10.423, "beta": 123.83}, "sites": [["Y", "2a", 0, 0, 0], ["Y", "4i", 0.3023, 0, 0.2845], ["Mg", "2c", 0, 0, 0.5], ["Mg", "4i", 0.1704, 0, 0.4314], ["Mg", "4i", 0.3207, 0, 0.9877], ["Mg", "4i", 0.4864, 0, 0.7064], ["Pt", "4i", 0.1106, 0, 0.8169], ["Pt", "4i", 0.3354, 0, 0.7427]], "relaxed_in": "r²SCAN", "before_relaxation": {"source": "a calculated one from the Alexandria database", "space_group": "C2/m", "cell": {"a": 16.184, "b": 4.188, "c": 10.504, "beta": 123.61}, "sites": [["Y", "2a", 0, 0, 0], ["Y", "4i", 0.3028, 0, 0.2859], ["Mg", "2c", 0, 0, 0.5], ["Mg", "4i", 0.1707, 0, 0.4336], ["Mg", "4i", 0.3207, 0, 0.9873], ["Mg", "4i", 0.4869, 0, 0.7077], ["Pt", "4i", 0.1122, 0, 0.8156], ["Pt", "4i", 0.3373, 0, 0.7451]]}}, "notes_on_the_results": {"notes": ["No lower state came from starting with parallel or opposed spins."]}, "run_times": {"relaxation_and_ground_state": ["The learned potential PET-MAD, first guess at the structure, which DFT may not use (14 atoms): 10 s on 4 vCPUs (Intel Xeon).", "Our DFT code, r²SCAN single point, 3 runs (14 atoms): from 21 s to 29 s (both of those: 120 k-points, light settings) on 4 vCPUs (Intel Xeon), summing to 72 s.", "Our DFT code, r²SCAN single point, 11 runs: from 4 s (14 atoms, 144 k-points, light settings) to 56 s (28 atoms, 60 k-points, spin-polarised, light settings) on 16 vCPUs, summing to 4.0 min.", "Our DFT code, r²SCAN relaxation (14 atoms, 135 k-points, 6 steps): 23 s on 16 vCPUs (Intel Xeon).", "Our DFT code, r²SCAN single point with band energies (14 atoms, 160 k-points, bands at 225 k-points): 25 s on 16 vCPUs (Intel Xeon).", "Our DFT code, r²SCAN single point with density of states (14 atoms, 81 k-points, 648-point k-mesh for the density of states): 24 s on 16 vCPUs (Intel Xeon).", "Our DFT code, r²SCAN+SOC single point with density of states (14 atoms, 81 k-points, 648-point k-mesh for the density of states): 78 s on 16 vCPUs (Intel Xeon).", "Together these used 1.8 vCPU-hours."]}}